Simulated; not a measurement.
{"formula": "C16H13Cl3N2O3S", "space_group": "P-1", "property": "relaxed structure and formation energy", "method": {"name": "r²SCAN+rVV10", "program": "dft", "known_error": "On molecular and organic crystals with hydrogen in our tests, none with a Hubbard U, it put 14 formation energies 0.1 eV per atom below their measured enthalpies, and made volumes 5% too small, on average. Its competing phases and elements may have used any of our builds. Put on one zero, their energies agreed within 0.13 meV per atom in nine of ten, but about one magnetic run in fifty ended in another state."}, "notes": ["The hull is built from a list of measured and predicted phases of these elements, in the same method. Most of those were relaxed by a learned potential and then loosely by DFT, which in a few left the potential's cell as it was.", "The formation energy leaves out zero-point energy, which matters with so much hydrogen.", "The cohesive energy is relative to free atoms, and not to free molecules.", "An organic compound can lie far above the hull and still keep, since its bonds change only over high barriers.", "The groups are judged by their atoms' distances, and leave out bonds to metals.", "A label such as C1 counts that element's sites, in the structure's order.", "The formation energy is relative to graphite, H₂ molecules, O₂ molecules, N₂ molecules, orthorhombic S₈ and Cl₂ molecules.", "Our list of phases has no other structure of this formula, so none was compared.", "In a crystal of molecules, the gap in r²SCAN+rVV10 was typically 35 to 45% narrower than by G₀W₀ in our tests."], "values": {"formation_energy_eV_per_atom": -0.209, "energy_above_hull_meV_per_atom": 282, "cohesive_energy_eV_per_atom": 4.92, "band_gap_eV": 2.07, "gap_is_direct": false, "least_direct_gap_eV": 2.09, "density_g_per_cm3": 1.68, "volume_Å3_per_atom": 10.91, "magnetic_order": "none", "covalent_groups_of_non_metals_per_formula_unit": {"C16H13Cl3N2O3S": 1}, "dimensions_of_bonding": 0, "is_polar": false, "nearest_neighbours_Å": {"H–O": 0.99, "C–H": 1.09, "C–O": 1.21, "C–N": 1.31, "C–C": 1.37, "C–Cl": 1.71, "C–S": 1.72}, "neighbours": {"C1": "1 N at 1.31 Å, 1 C at 1.48 Å (N–C–C 125°) and 1 S at 1.72 Å", "C2": "2 C at 1.37 and 1.47 Å (128° apart) and 1 S at 1.73 Å", "C3, C10 and C13": "2 C at 1.38 to 1.41 Å (118 to 122° apart) and 1 Cl at 1.71 Å", "C4 and C16": "3 H at 1.09 Å and 1 C at 1.48 to 1.49 Å", "C5 and C11": "1 O at 1.21 Å, 1 N at 1.39 Å and 1 C at 1.49 Å", "C6, C7 and C9": "3 C at 1.38 to 1.49 Å", "C8": "2 H at 1.09 Å (109° apart), 1 N at 1.45 Å and 1 C at 1.52 Å (N–C–C 114°)", "C12": "2 C at 1.37 and 1.49 Å and 1 N at 1.37 Å", "C14": "2 H at 1.09 and 1.10 Å (108° apart) and 2 C at 1.52 Å (C–C–C 110°)", "C15": "2 H at 1.10 Å (108° apart), 1 O at 1.41 Å and 1 C at 1.52 Å (O–C–C 109°)", "H1, H2, H3, H4, H5, H6, H8, H9, H10, H11, H12 and H13": "1 C at 1.09 to 1.10 Å", "H7": "1 O at 0.99 Å, facing 1 N at 1.81 Å (O–H···N 177°)", "O1 and O2": "1 C at 1.21 Å", "O3": "1 H at 0.99 Å and 1 C at 1.41 Å", "N1": "2 C at 1.31 and 1.37 Å (112° apart)", "N2": "3 C (2 at 1.39 and 1 at 1.45 Å)", "S": "2 C at 1.72 and 1.73 Å (90° apart)", "Cl1, Cl2 and Cl3": "1 C at 1.71 Å"}, "lowest_mixture_of_other_formulas": [{"formula": "C", "share_of_atoms": 0.408}, {"formula": "NH4Cl", "space_group": "P-43m", "share_of_atoms": 0.316, "formation_energy_eV_per_atom": -0.706, "structure_is_from": "the Materials Project"}, {"formula": "(H3O)Cl·2H2O", "space_group": "Cc", "share_of_atoms": 0.145, "formation_energy_eV_per_atom": -1.036, "structure_is_from": "the Materials Project"}, {"formula": "(H3O)Cl", "space_group": "R3m", "share_of_atoms": 0.066, "formation_energy_eV_per_atom": -0.969, "structure_is_from": "the Materials Project"}, {"formula": "CO2", "space_group": "Pa-3", "share_of_atoms": 0.04, "formation_energy_eV_per_atom": -1.384, "structure_is_from": "the Materials Project"}, {"formula": "S", "share_of_atoms": 0.026}], "energy_above_that_mixture_meV_per_atom": 282}, "structure": {"cell": {"a": 7.091, "b": 10.073, "c": 12.487, "alpha": 101.48, "beta": 97.78, "gamma": 104.62}, "sites": [["C", "2i", 0.0203, 0.3314, 0.0234], ["C", "2i", 0.1258, 0.8267, 0.1599], ["C", "2i", 0.1389, 0.0536, 0.289], ["C", "2i", 0.1507, 0.4365, 0.1232], ["C", "2i", 0.1631, 0.2839, 0.4382], ["C", "2i", 0.1661, 0.9175, 0.2727], ["C", "2i", 0.1751, 0.1377, 0.3959], ["C", "2i", 0.1989, 0.4391, 0.629], ["C", "2i", 0.2253, 0.0856, 0.4878], ["C", "2i", 0.2277, 0.871, 0.3667], ["C", "2i", 0.2353, 0.1941, 0.5903], ["C", "2i", 0.2545, 0.8207, 0.0876], ["C", "2i", 0.2512, 0.9527, 0.4757], ["C", "2i", 0.3893, 0.5595, 0.6493], ["C", "2i", 0.3892, 0.6781, 0.7463], ["C", "2i", 0.4679, 0.9042, 0.1117], ["H", "2i", 0.0721, 0.4705, 0.5942], ["H", "2i", 0.0872, 0.4231, 0.1965], ["H", "2i", 0.1636, 0.544, 0.1144], ["H", "2i", 0.1762, 0.4131, 0.7079], ["H", "2i", 0.2504, 0.7075, 0.732], ["H", "2i", 0.3001, 0.4239, 0.1349], ["H", "2i", 0.3233, 0.6695, 0.8934], ["H", "2i", 0.4018, 0.5989, 0.5741], ["H", "2i", 0.4833, 1.0127, 0.1041], ["H", "2i", 0.454, 0.1439, 0.9473], ["H", "2i", 0.4591, 0.0912, 0.8044], ["H", "2i", 0.5192, 0.5227, 0.6698], ["H", "2i", 0.487, 0.2283, 0.2488], ["O", "2i", 0.1287, 0.3682, 0.3871], ["O", "2i", 0.2608, 0.1859, 0.6864], ["O", "2i", 0.4087, 0.6328, 0.8464], ["N", "2i", 0.1694, 0.7305, 0.9849], ["N", "2i", 0.2015, 0.3093, 0.5541], ["S", "2i", 0.109, 0.2822, 0.9044], ["Cl", "2i", 0.0536, 0.1103, 0.1764], ["Cl", "2i", 0.2704, 0.7088, 0.3491], ["Cl", "2i", 0.3061, 0.8873, 0.589]], "relaxed_in": "r²SCAN+rVV10", "before_relaxation": {"source": "a measured one from the Crystallography Open Database", "space_group": "P-1", "cell": {"a": 7.213, "b": 10.237, "c": 12.546, "alpha": 101.87, "beta": 98, "gamma": 103.41}, "sites": [["C", "2i", 0.0197, 0.3299, 0.0221], ["C", "2i", 0.1223, 0.8288, 0.1589], ["C", "2i", 0.1343, 0.053, 0.2889], ["C", "2i", 0.149, 0.4351, 0.1213], ["C", "2i", 0.1587, 0.2812, 0.4378], ["C", "2i", 0.1616, 0.9189, 0.272], ["C", "2i", 0.1704, 0.1357, 0.3952], ["C", "2i", 0.1987, 0.4363, 0.6292], ["C", "2i", 0.2227, 0.0855, 0.4865], ["C", "2i", 0.2239, 0.8737, 0.3658], ["C", "2i", 0.2352, 0.1936, 0.5895], ["C", "2i", 0.2471, 0.8182, 0.0882], ["C", "2i", 0.2496, 0.9539, 0.474], ["C", "2i", 0.3852, 0.551, 0.6486], ["C", "2i", 0.3898, 0.6702, 0.745], ["C", "2i", 0.4563, 0.895, 0.1136], ["H", "2i", 0.0907, 0.4682, 0.5994], ["H", "2i", 0.0997, 0.423, 0.1869], ["H", "2i", 0.1525, 0.5265, 0.1125], ["H", "2i", 0.1779, 0.4178, 0.7], ["H", "2i", 0.2726, 0.7005, 0.7322], ["H", "2i", 0.278, 0.4232, 0.1283], ["H", "2i", 0.323, 0.667, 0.887], ["H", "2i", 0.3936, 0.5842, 0.5819], ["H", "2i", 0.4694, 0.9867, 0.103], ["H", "2i", 0.4761, 0.1529, 0.9351], ["H", "2i", 0.4892, 0.0992, 0.8107], ["H", "2i", 0.4962, 0.5149, 0.6649], ["H", "2i", 0.4994, 0.2522, 0.2493], ["O", "2i", 0.1231, 0.3634, 0.3869], ["O", "2i", 0.264, 0.1864, 0.6849], ["O", "2i", 0.4032, 0.6256, 0.8444], ["N", "2i", 0.1649, 0.7273, 0.9857], ["N", "2i", 0.1994, 0.3065, 0.5529], ["S", "2i", 0.1081, 0.277, 0.9046], ["Cl", "2i", 0.0496, 0.1095, 0.1764], ["Cl", "2i", 0.2663, 0.7125, 0.3471], ["Cl", "2i", 0.3094, 0.8909, 0.587]]}}, "measured": ["Measured at an unlisted temperature: a = 7.213 Å, b = 10.237 Å, c = 12.546 Å, α = 101.87°, β = 98.00° and γ = 103.41° (Acta Crystallographica E, 2007; COD 2213558). The relaxed volume is 4.1% smaller. In the measured cell, the relaxed fractional coordinates put every atom but H within 0.12 Å of its measured place, and every H within 0.26 Å. A measured place of H is often rough, above all where it was found with X-rays, which hardly see H and put it too near the atom that it is bonded to."], "notes_on_the_results": {"notes": ["DFT reaches this structure both by itself and after a learned potential has taken the relaxation's first steps. No distortion of lower symmetry was looked for, except any that an order of spins or orbitals brings, so the crystal may be unstable against one.", "The strongest bonds, judged by their lengths, form separate C₁₆H₁₃O₃N₂SCl₃ groups, and the shortest contact between those is H–N at 1.81 Å. Between atoms other than H it is O–N at 2.79 Å.", "No moments survive from a start with parallel spins.", "The band gap is indirect, from the zone-boundary point k = (0, 0, 0.5) to the zone-boundary point k = (0, 0.5, 0). The least direct gap lies at the zone-boundary point k = (0, 0, 0.5). Here k is in the reciprocal axes of the conventional cell."]}, "run_times": {"relaxation_and_ground_state": ["The learned potential PET-MAD, first guess at the structure, which DFT may not use (76 atoms): 2.4 min on 4 vCPUs (AMD EPYC).", "r²SCAN+rVV10 single point, 2 runs (76 atoms, 12 k-points, spin-polarised): 24 to 31 s each on 16 vCPUs (Intel Xeon).", "r²SCAN+rVV10 relaxation, 4 runs (76 atoms): from 25 s (18 k-points, 2 steps) to 94 s (12 k-points, 15 steps) on 16 vCPUs (Intel Xeon), summing to 3.6 min.", "r²SCAN+rVV10 single point with band energies, 2 runs (76 atoms, 18 k-points): 85 s (bands at 83 k-points) and 2.0 min (bands at 44 k-points) on 16 vCPUs (Intel Xeon).", "Together these used 2.3 vCPU-hours."]}}